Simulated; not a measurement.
{"formula": "MoPd3Cu2", "space_group": "P4/mmm", "property": "relaxed structure and formation energy", "method": {"name": "r²SCAN", "program": "dft", "known_error": "On alloys and other crystals with few anions or none in our tests, it missed measured formation enthalpies by 0.05 eV per atom and volumes by 1.5% on average. Its competing phases and elements may have used any of our builds. Put on one zero, their energies agreed within 0.13 meV per atom in nine of ten, but about one magnetic run in fifty ended in another state."}, "notes": ["A learned potential took the relaxation's first steps, and DFT finished it. No distortion of lower symmetry was looked for, except any that an order of spins or orbitals brings, so the crystal may be unstable against one.", "The hull is built from a list of measured and predicted phases of these elements, in the same method. Most of those were relaxed by a learned potential and then loosely by DFT, which in a few left the potential's cell as it was.", "In our tests the cohesive energies of 22 transition metals missed by 0.4 eV per atom on average, and a compound carries its elements' errors in proportion.", "The states at the Fermi level are averaged over about 0.1 eV.", "A label such as Pd1 counts that element's sites, in the structure's order.", "The formation energy is relative to bcc Mo, fcc Pd (ferromagnetic in r²SCAN, unlike the real metal; the moments lower that metal by about 10 meV per Pd atom) and fcc Cu.", "Our list of phases has no other structure of this formula, so none was compared."], "values": {"formation_energy_eV_per_atom": -0.081, "energy_above_hull_meV_per_atom": 21, "cohesive_energy_eV_per_atom": 4.37, "band_gap_eV": 0.0, "states_at_fermi_level_per_eV_per_atom": 0.62, "unenhanced_sommerfeld_coefficient_mJ_per_K2_per_mol_of_atoms": 1.45, "density_g_per_cm3": 10.87, "volume_Å3_per_atom": 13.81, "magnetic_order": "none", "dimensions_of_bonding": 3, "is_polar": false, "nearest_neighbours_Å": {"Pd–Cu": 2.6, "Mo–Pd": 2.75}, "neighbours": {"Mo": "8 Pd at 2.75 Å and 4 Mo at 2.76 Å [cuboctahedron]", "Pd1": "8 Cu at 2.60 Å and 4 Pd at 2.76 Å [cuboctahedron]", "Pd2": "4 Cu at 2.64 Å, 4 Mo at 2.75 Å and 4 Pd at 2.76 Å [cuboctahedron]", "Cu": "8 Pd (4 at 2.60 and 4 at 2.64 Å) and 4 Cu at 2.76 Å [cuboctahedron]"}, "shortest_distances_of_other_pairs_Å": {"Mo–Cu": 3.72}, "lowest_mixture_of_other_formulas": [{"formula": "PdCu", "space_group": "Pm-3m", "share_of_atoms": 0.667, "formation_energy_eV_per_atom": -0.124, "structure_is_from": "the Materials Project"}, {"formula": "MoPd2", "space_group": "Immm", "share_of_atoms": 0.25, "formation_energy_eV_per_atom": -0.079, "structure_is_from": "the Materials Project"}, {"formula": "Mo", "share_of_atoms": 0.083}], "energy_above_that_mixture_meV_per_atom": 21}, "structure": {"cell": {"a": 2.761, "c": 10.872}, "sites": [["Mo", "1a", 0, 0, 0], ["Pd", "1d", 0.5, 0.5, 0.5], ["Pd", "2h", 0.5, 0.5, 0.178], ["Cu", "2g", 0, 0, 0.3421]], "relaxed_in": "r²SCAN", "before_relaxation": {"source": "a calculated one from the Alexandria database", "space_group": "P4/mmm", "cell": {"a": 2.791, "c": 11.019}, "sites": [["Mo", "1a", 0, 0, 0], ["Pd", "1d", 0.5, 0.5, 0.5], ["Pd", "2h", 0.5, 0.5, 0.1761], ["Cu", "2g", 0, 0, 0.3413]]}}, "notes_on_the_results": {"notes": ["No lower state came from starting with parallel or opposed spins."]}, "run_times": {"relaxation_and_ground_state": ["The learned potential PET-MAD, first guess at the structure, which DFT may not use (6 atoms): 12 s on 4 vCPUs (AMD EPYC).", "r²SCAN single point, 11 runs: from 6 s (6 atoms, 400 k-points, light settings) to 31 s (12 atoms, 200 k-points, spin-polarised, light settings) on 4 vCPUs (AMD EPYC), summing to 2.7 min.", "r²SCAN relaxation (6 atoms, 484 k-points, 6 steps): 16 s on 4 vCPUs (AMD EPYC).", "r²SCAN single point with band energies (6 atoms, 512 k-points, bands at 255 k-points): 20 s on 4 vCPUs (AMD EPYC).", "Together these used 14 vCPU-minutes."]}}